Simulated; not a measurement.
{"formula": "Cs2LiAlCl6", "space_group": "P-3m1", "property": "spin–orbit splittings at the band edges", "method": {"name": "r²SCAN with spin–orbit coupling", "program": "dft", "known_error": "In our tests on 11 semiconductors with no atom heavier than tellurium, r²SCAN's split-off energies were typically 5% under the measured ones (in Carrier and Wei, arXiv:cond-mat/0403409), while its gaps are usually too narrow, and its spin splittings have had only one test against measurement (Sakano et al., arXiv:1205.3005)."}, "notes": ["The bands, and so the gap, were made self-consistent with spin–orbit coupling, with no atom moved.", "The crystal has an inversion, which with time reversal keeps every level twofold, so no band's spins are split.", "The remaining notes are on the crystal's structure and ground state.", "The gap of a halide in r²SCAN+rVV10 is typically 25 to 35% too narrow, by our tests."], "values": {"r²SCAN_gap_without_the_coupling_eV": 5.55, "r²SCAN_gap_with_the_coupling_eV": 5.55, "valence_top_at": "Γ", "conduction_bottom_at": "Γ", "valence_spin_splitting_meV": 0, "valence_spin_splitting_coefficient_α_eV_Å": 0, "conduction_spin_splitting_meV": 0, "conduction_spin_splitting_coefficient_α_eV_Å": 0}, "structure": {"cell": {"a": 7.105, "c": 5.97}, "sites": [["Cs", "2d", "1/3", "2/3", 0.2391], ["Li", "1a", 0, 0, 0], ["Al", "1b", 0, 0, 0.5], ["Cl", "6i", 0.1542, 0.8458, 0.7286]], "relaxed_in": "r²SCAN+rVV10", "starting_structure": "a calculated one, made by putting other elements into a structure from the Materials Project or the Crystallography Open Database and relaxing it with the learned potential PET-OMat"}, "ground_state": {"method": "r²SCAN+rVV10", "program": "dft", "energy_above_hull_meV_per_atom": 0, "magnetic_order": "none"}, "notes_on_the_results": {"notes": ["Without the coupling, neither edge is a threefold level that lies clear of the other bands, so no split-off energy is given."]}, "run_times": {"this_property": ["r²SCAN single point, 2 runs (10 atoms): 9 s (48 k-points) and 10 s (189 k-points) on 4 vCPUs (Intel Xeon).", "r²SCAN single point with band energies, 2 runs (10 atoms, 48 k-points): 6 s (bands at 7 k-points) and 13 s (bands at 54 k-points) on 4 vCPUs (Intel Xeon).", "r²SCAN+SOC single point with band energies (10 atoms, 48 k-points, with a search for the band edges over many further k-points): 7 s on 16 vCPUs (Intel Xeon).", "Together these used 4.4 vCPU-minutes."]}}